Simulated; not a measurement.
{"series": "The ions of MCp(py), in the gas", "what_changes": "the central atom, M", "about": "These values are gathered from the members' own records, and the series may have further members that aren't given here. A pair of members is compared in the methods that have both. The methods disagree on it if two put it in opposite orders, each by more than any stated margin, and it's otherwise too close to tell if one is within that margin. Signs are counted likewise. A percentage is null where the mean size is within the margin. Agreement between methods doesn't show that they're right.", "quantities": [{"quantity": "the vertical ionisation energy, in eV", "methods_and_checks": ["Single points in PySCF, in a triple-zeta basis with diffuse functions (quadruple zeta for CCSD(T)), on ωB97X-D3(BJ) structures, with a shared spin–orbit shift and, unless the value is vertical, zero-point energy. A member may never have been made. The check that follows covers only the members that are marked as within it. On 24 measured vertical ionisation energies of transition metals' compounds (d⁰ and d¹⁰ halides and oxides, metallocenes and two carbonyls), ωB97M-V is off by a mean of 0.22 eV (2.3%), which passes the limit of 5% that was set beforehand, as do its trends."], "members": [{"member": "CoCp(py)", "ωB97M-V": 5.43, "PBE0-D3(BJ)": 5.42, "r²SCAN-D4": 5.72, "B2GP-PLYP-D3(BJ)": 5.85}, {"member": "RhCp(py)", "note": "RhCp(py) has 4 further Rh–C contacts at a bonding distance (2.09, 2.10, 2.12 Å).", "ωB97M-V": 7.28, "PBE0-D3(BJ)": 7.15, "r²SCAN-D4": 7.08, "B2GP-PLYP-D3(BJ)": 7.25}, {"member": "IrCp(py)", "note": "IrCp(py) has 4 further Ir–C contacts at a bonding distance (2.10, 2.11, 2.12 Å).", "ωB97M-V": 7.46, "PBE0-D3(BJ)": 7.33, "r²SCAN-D4": 7.23, "B2GP-PLYP-D3(BJ)": 7.42}, {"member": "CuCp(py)", "note": "The double hybrid lies 0.89 eV outside the other functionals' range for this value. Either side may be wrong, as where one determinant describes a species badly.", "ωB97M-V": 6.6, "PBE0-D3(BJ)": 6.51, "r²SCAN-D4": 6.49, "B2GP-PLYP-D3(BJ)": 7.49}], "agreement": {"margin": 0.05, "all methods": {"on_each_member's_sign": {"agree": 4, "disagree": 0}, "on_each_pair's_order": {"agree": 4, "disagree": 2}}, "PBE0-D3(BJ) against ωB97M-V": {"on_each_member's_sign": {"agree": 4, "disagree": 0}, "on_each_pair's_order": {"agree": 6, "disagree": 0}, "mean_difference": -0.09, "mean_absolute_difference_as_percent_of_the_mean_size": 1.3, "mean_absolute_difference_in_changes_between_members_as_percent_of_their_mean_size": 5.9}, "r²SCAN-D4 against ωB97M-V": {"on_each_member's_sign": {"agree": 4, "disagree": 0}, "on_each_pair's_order": {"agree": 6, "disagree": 0}, "mean_difference": -0.0625, "mean_absolute_difference_as_percent_of_the_mean_size": 3.1, "mean_absolute_difference_in_changes_between_members_as_percent_of_their_mean_size": 24.4}, "B2GP-PLYP-D3(BJ) against ωB97M-V": {"on_each_member's_sign": {"agree": 4, "disagree": 0}, "on_each_pair's_order": {"agree": 4, "disagree": 2}, "mean_difference": 0.31, "mean_absolute_difference_as_percent_of_the_mean_size": 5.2, "mean_absolute_difference_in_changes_between_members_as_percent_of_their_mean_size": 47.9}}}, {"quantity": "the adiabatic ionisation energy, in eV", "methods_and_checks": ["Single points in PySCF, in a triple-zeta basis with diffuse functions (quadruple zeta for CCSD(T)), on ωB97X-D3(BJ) structures, with a shared spin–orbit shift and, unless the value is vertical, zero-point energy. A member may never have been made. Each ion has the lowest form that any start reached. Other isomers weren't searched for, and may lie lower. The check that follows covers only the members that are marked as within it. On 23 measured adiabatic ionisation energies of transition metals' compounds (small oxides, carbonyls, Cp compounds and three monofluorides), ωB97M-V is off by a mean of 0.22 eV (2.9%), which passes the limit of 5% that was set beforehand, as do its trends."], "members": [{"member": "CoCp(py)", "ωB97M-V": 5.44, "PBE0-D3(BJ)": 5.43, "r²SCAN-D4": 5.73, "B2GP-PLYP-D3(BJ)": 5.86}, {"member": "RhCp(py)", "note": "RhCp(py) has 4 further Rh–C contacts at a bonding distance (2.09, 2.10, 2.12 Å). RhCp(py)⁺ has 3 stretched or broken Rh–C bonds (4.32, 4.86 Å). So this value isn't comparable with an intact ion's. The methods disagree on the form of RhCp(py)⁺: another is lower in B2GP-PLYP-D3(BJ), by up to 0.10 eV.", "ωB97M-V": 6.22, "PBE0-D3(BJ)": 6.25, "r²SCAN-D4": 6.34, "B2GP-PLYP-D3(BJ)": 6.58}, {"member": "IrCp(py)", "note": "IrCp(py) has 4 further Ir–C contacts at a bonding distance (2.10, 2.11, 2.12 Å).", "ωB97M-V": 6.7, "PBE0-D3(BJ)": 6.67, "r²SCAN-D4": 6.64, "B2GP-PLYP-D3(BJ)": 6.75}, {"member": "CuCp(py)", "note": "The double hybrid lies 0.80 eV outside the other functionals' range for this value. Either side may be wrong, as where one determinant describes a species badly.", "ωB97M-V": 6.51, "PBE0-D3(BJ)": 6.42, "r²SCAN-D4": 6.4, "B2GP-PLYP-D3(BJ)": 7.31}], "agreement": {"margin": 0.05, "all methods": {"on_each_member's_sign": {"agree": 4, "disagree": 0}, "on_each_pair's_order": {"agree": 5, "disagree": 1}}, "PBE0-D3(BJ) against ωB97M-V": {"on_each_member's_sign": {"agree": 4, "disagree": 0}, "on_each_pair's_order": {"agree": 6, "disagree": 0}, "mean_difference": -0.025, "mean_absolute_difference_as_percent_of_the_mean_size": 0.6, "mean_absolute_difference_in_changes_between_members_as_percent_of_their_mean_size": 9.3}, "r²SCAN-D4 against ωB97M-V": {"on_each_member's_sign": {"agree": 4, "disagree": 0}, "on_each_pair's_order": {"agree": 6, "disagree": 0}, "mean_difference": 0.06, "mean_absolute_difference_as_percent_of_the_mean_size": 2.3, "mean_absolute_difference_in_changes_between_members_as_percent_of_their_mean_size": 33.9}, "B2GP-PLYP-D3(BJ) against ωB97M-V": {"on_each_member's_sign": {"agree": 4, "disagree": 0}, "on_each_pair's_order": {"agree": 5, "disagree": 1}, "mean_difference": 0.407, "mean_absolute_difference_as_percent_of_the_mean_size": 6.6, "mean_absolute_difference_in_changes_between_members_as_percent_of_their_mean_size": 56.8}}}, {"quantity": "the adiabatic electron affinity, in eV", "methods_and_checks": ["Single points in PySCF, in a triple-zeta basis with diffuse functions (quadruple zeta for CCSD(T)), on ωB97X-D3(BJ) structures, with a shared spin–orbit shift and, unless the value is vertical, zero-point energy. A member may never have been made. Each ion has the lowest form that any start reached. Other isomers weren't searched for, and may lie lower. The check that follows covers only the members that are marked as within it. On 36 measured adiabatic electron affinities of transition metals' compounds (mostly oxides and carbonyls, with only two halides), ωB97M-V is off by a mean of 0.20 eV (9.8%), which passes the limit of 12% that was set beforehand, as do its trends."], "members": [{"member": "CoCp(py)", "note": "In ωB97M-V, CoCp(py)⁻ is a mixture of spins (⟨S²⟩ is 1.71, against 0.75 for a pure doublet), and no energy is corrected for that.", "ωB97M-V": 0.63, "PBE0-D3(BJ)": 0.63, "r²SCAN-D4": 0.66, "B2GP-PLYP-D3(BJ)": 0.53}, {"member": "RhCp(py)", "note": "RhCp(py) has 4 further Rh–C contacts at a bonding distance (2.09, 2.10, 2.12 Å). RhCp(py)⁻ has 1 stretched or broken Rh–N bond (3.62 Å). So this value isn't comparable with an intact ion's.", "ωB97M-V": 0.53, "PBE0-D3(BJ)": 0.54, "r²SCAN-D4": 0.6, "B2GP-PLYP-D3(BJ)": 0.28}, {"member": "IrCp(py)", "note": "IrCp(py) has 4 further Ir–C contacts at a bonding distance (2.10, 2.11, 2.12 Å). IrCp(py)⁻ has 1 stretched or broken Ir–C bond (3.07 Å). So this value isn't comparable with an intact ion's. In ωB97M-V the anion lies above the neutral and a free electron, so it's at best metastable.", "ωB97M-V": -0.08, "PBE0-D3(BJ)": 0.08, "r²SCAN-D4": 0.24, "B2GP-PLYP-D3(BJ)": -0.01}, {"member": "CuCp(py)", "ωB97M-V": 0.51, "PBE0-D3(BJ)": 0.6, "r²SCAN-D4": 0.58, "B2GP-PLYP-D3(BJ)": 0.46}], "agreement": {"margin": 0.05, "all methods": {"on_each_member's_sign": {"agree": 3, "disagree": 1}, "on_each_pair's_order": {"agree": 4, "disagree": 0, "too_close_to_tell": 2}}, "PBE0-D3(BJ) against ωB97M-V": {"on_each_member's_sign": {"agree": 3, "disagree": 1}, "on_each_pair's_order": {"agree": 4, "disagree": 0, "too_close_to_tell": 2}, "mean_difference": 0.065, "mean_absolute_difference_as_percent_of_the_mean_size": 14.9, "mean_absolute_difference_in_changes_between_members_as_percent_of_their_mean_size": 26.0}, "r²SCAN-D4 against ωB97M-V": {"on_each_member's_sign": {"agree": 3, "disagree": 1}, "on_each_pair's_order": {"agree": 5, "disagree": 0, "too_close_to_tell": 1}, "mean_difference": 0.122, "mean_absolute_difference_as_percent_of_the_mean_size": 28.0, "mean_absolute_difference_in_changes_between_members_as_percent_of_their_mean_size": 40.5}, "B2GP-PLYP-D3(BJ) against ωB97M-V": {"on_each_member's_sign": {"agree": 3, "disagree": 0, "too_close_to_tell": 1}, "on_each_pair's_order": {"agree": 5, "disagree": 0, "too_close_to_tell": 1}, "mean_difference": -0.0825, "mean_absolute_difference_as_percent_of_the_mean_size": 26.9, "mean_absolute_difference_in_changes_between_members_as_percent_of_their_mean_size": 47.0}}}, {"quantity": "the peak of the total cross section for ionisation by electrons, in Å²", "methods_and_checks": ["The binary-encounter-Bethe (BEB) model, on PySCF's Hartree–Fock orbitals with its threshold moved to DFT's ionisation energy, or on G₀W₀'s levels from ωB97X-D3(BJ). Both have core potentials beyond Ne. On 1 measured peak cross section of a transition metal's compound, BEB on Hartree–Fock's levels is off by 0.30 Å² (2.0%), but that is too few to judge."], "members": [{"member": "CoCp(py)", "BEB on Hartree–Fock's levels": 26.4, "BEB on G₀W₀'s levels": 31.9}, {"member": "RhCp(py)", "note": "RhCp(py) has 4 further Rh–C contacts at a bonding distance (2.09, 2.10, 2.12 Å).", "BEB on Hartree–Fock's levels": 27.9, "BEB on G₀W₀'s levels": 33.3}, {"member": "IrCp(py)", "note": "IrCp(py) has 4 further Ir–C contacts at a bonding distance (2.10, 2.11, 2.12 Å).", "BEB on Hartree–Fock's levels": 28.6, "BEB on G₀W₀'s levels": 34.0}, {"member": "CuCp(py)", "BEB on Hartree–Fock's levels": 25.9, "BEB on G₀W₀'s levels": 30.1}], "agreement": {"BEB on G₀W₀'s levels against BEB on Hartree–Fock's levels": {"on_each_member's_sign": {"agree": 4, "disagree": 0}, "on_each_pair's_order": {"agree": 6, "disagree": 0}, "mean_difference": 5.12, "mean_absolute_difference_as_percent_of_the_mean_size": 18.8, "mean_absolute_difference_in_changes_between_members_as_percent_of_their_mean_size": 40.6}}}, {"quantity": "the mean static electronic polarisability, in Å³", "methods_and_checks": ["ωB97M-V without its VV10 term, in PySCF, with all electrons in x2c-TZVPPall and diffuse functions. The polarisability is the electronic part alone, from the dipole in small static fields. The check that follows covers only the members that are marked as within it. On 16 measured polarisabilities (of hydrides, halides, three metallocenes and OsO4), ωB97M-V is off by a mean of 0.31 Å³ (3.6%), which passes the limit of 6% that was set beforehand, as do its trends."], "members": [{"member": "CoCp(py)", "ωB97M-V": 23.0}, {"member": "RhCp(py)", "note": "RhCp(py) has 4 further Rh–C contacts at a bonding distance (2.09, 2.10, 2.12 Å).", "ωB97M-V": 21.5}, {"member": "IrCp(py)", "note": "IrCp(py) has 4 further Ir–C contacts at a bonding distance (2.10, 2.11, 2.12 Å).", "ωB97M-V": 21.3}, {"member": "CuCp(py)", "ωB97M-V": 21.8}]}]}